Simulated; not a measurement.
{"formula": "KYb(BH4)4", "space_group": "C2/c", "property": "surface energy and band edges", "of": {"face": "(0 0 1)", "termination": "H, with half a plane of K at 0.63 Å, H at 0.82 Å, B at 1.03 Å and H at 1.67 Å beneath it as cut"}, "method": {"name": "r²SCAN on a slab", "program": "dft"}, "notes": ["The cut isn't flat, but goes round some atoms.", "The slab is bare and stoichiometric. A learned potential (PET-OMat) chose its cut and starting positions, from which r²SCAN relaxed it, with its middle held.", "The values leave out spin–orbit coupling.", "The remaining notes are on the crystal's structure and ground state.", "r²SCAN binds trivalent Yb too weakly, by about 0.6 eV for each Yb atom beyond its usual error, and divalent YbCl₂ by 0.4, in our tests against measurement. It also puts Yb's filled 4f levels too high, which narrows the gap of a compound of divalent Yb or closes it.", "Beside the open 4f shell of trivalent Ce, Eu or Yb, the gap in r²SCAN usually opens at the 4f levels, and was 4 to 8 times too narrow in our tests on five oxides.", "With spin–orbit coupling a gap in r²SCAN is usually too narrow, so it needn't be nearer the real one than the gap without.", "r²SCAN can choose the wrong magnetic order, or give one to a crystal that really has none."], "caution": "Some of these results are doubtful; see the notes after them.", "values": {"surface_energy_J_per_m2": null, "ionisation_energy_eV": null, "electron_affinity_eV": null}, "structure": {"cell": {"a": 8.298, "b": 12.412, "c": 9.612, "beta": 90.37}, "sites": [["K", "4a", 0, 0, 0], ["Yb", "4e", 0, 0.3659, 0.25], ["B", "8f", 0.0009, 0.2575, 0.0416], ["B", "8f", 0.237, 0.4817, 0.2508], ["H", "8f", 0.0053, 0.2087, 0.9344], ["H", "8f", 0.0201, 0.3545, 0.4807], ["H", "8f", 0.1084, 0.2283, 0.3805], ["H", "8f", 0.1285, 0.2509, 0.1086], ["H", "8f", 0.1407, 0.4905, 0.8403], ["H", "8f", 0.1468, 0.0391, 0.249], ["H", "8f", 0.1662, 0.4844, 0.1378], ["H", "8f", 0.2278, 0.1137, 0.7278]], "relaxed_in": "r²SCAN", "starting_structure": "a measured one from the Crystallography Open Database", "slab": {"atoms": 264, "thickness_A": 28.8, "surface_cell": {"a": 7.46, "b": 13.91, "gamma": 97.3}}}, "ground_state": {"method": "r²SCAN", "program": "dft", "energy_above_hull_meV_per_atom": 31, "magnetic_order": "antiferromagnetic", "kind_of_order_is_decided_in_this_method": false}, "notes_on_the_results": {"notes": ["More than 3.5 Å below the face, neighbouring atoms move 0.6 Å against each other as the slab relaxes, so it may no longer be a piece of this crystal. So its figures are unreliable, and none is given as a value.", "The cut breaks 5.8 K–H (2.67 to 2.75 Å) bonds per nm², besides 1.9 K–H (3.08 Å) contacts, for the two new faces together.", "The remaining notes are on the crystal's structure and ground state.", "The crystal's relaxation began in space group Cmcm with 44 atoms in the primitive cell, and didn't keep that symmetry.", "The magnetic order is undecided, since the lowest states are too close to rank with confidence.", "The gap depends on the order: in r²SCAN and on the same k-points, another state, with a net moment of 1.0 μB per formula unit, has a gap that is 0.06 eV narrower."], "on_the_method": {"known_error": "None applies, since it gives no value."}}, "run_times": {"this_property": ["The learned potential PET-OMat, first guess at the structure, which DFT may not use (88 atoms): 35 s on 4 vCPUs (AMD EPYC).", "The learned potential PET-OMat, screening and relaxations of candidate slabs, 6 runs: from 11 s (at most 96 atoms) to 15 min (at most 200 atoms, 4 faces) on 16 vCPUs, summing to 37 min.", "r²SCAN relaxation in a fixed cell, 6 runs (spin-polarised, cell with vacuum): from 2.6 min (176 atoms, 4 k-points, 6 steps) to 8.3 min (264 atoms, 6 k-points, 8 steps) on 16 vCPUs (AMD EPYC), summing to 26 min.", "r²SCAN single point, 12 runs (spin-polarised): from 83 s (176 atoms, 4 k-points, cell with vacuum) to 7.0 min (264 atoms, 9 k-points, cell with vacuum) on 16 vCPUs (AMD EPYC), summing to 43 min.", "r²SCAN single point with band energies, 5 runs (spin-polarised): from 18 s (44 atoms, 18 k-points, bands at 1 k-point) to 11 min (264 atoms, 12 k-points, bands at 17 k-points, cell with vacuum) on 16 vCPUs (AMD EPYC), summing to 30 min.", "HSE06 single point with band energies (44 atoms, 18 k-points, bands at 6 k-points, spin-polarised): 20 min on 16 vCPUs (AMD EPYC).", "HSE06 single point, with its SCF unconverged, 3 runs (176 atoms, 4 k-points, spin-polarised, cell with vacuum): 40 to 51 min each on 32 vCPUs (Intel Xeon), summing to 2.2 h.", "HSE06 single point (176 atoms, 4 k-points, spin-polarised, cell with vacuum): 6.5 h on 32 vCPUs (Intel Xeon).", "Together these used 321 vCPU-hours.", "These runs were for 3 cuts of its faces together."]}}